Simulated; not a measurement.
{"formula": "KEu(NH2)3", "space_group": "P2_1/c", "property": "relaxed structure and formation energy", "method": {"name": "r²SCAN", "program": "dft", "known_error": "On compounds other than oxides and halides in our tests, it missed measured formation enthalpies by 0.06 eV per atom and volumes by 1.6% on average. Its competing phases and elements may have used any of our builds. Put on one zero, their energies agreed within 0.13 meV per atom in nine of ten, but about one magnetic run in fifty ended in another state."}, "notes": ["The hull is built from a list of measured and predicted phases of these elements, in the same method. Most of those were relaxed by a learned potential and then loosely by DFT, which in a few left the potential's cell as it was.", "The states at the Fermi level are averaged over about 0.1 eV.", "The formation energy leaves out zero-point energy, which matters with so much hydrogen, and in our tests those of compounds rich in N–H bonds lay 0.06 to 0.19 eV per atom below their measured enthalpies.", "A label such as N1 counts that element's sites, in the structure's order.", "r²SCAN can make the volume of a compound of divalent Eu 5% too small.", "r²SCAN can choose the wrong magnetic order in a metal."], "caution": "Some of these results are doubtful; see the notes after them.", "values": {"formation_energy_eV_per_atom": -0.55, "energy_above_hull_meV_per_atom": 0, "cohesive_energy_eV_per_atom": 3.41, "band_gap_eV": 0.0, "states_at_fermi_level_per_eV_per_atom": 0.15, "unenhanced_sommerfeld_coefficient_mJ_per_K2_per_mol_of_atoms": 0.35, "density_g_per_cm3": 2.99, "volume_Å3_per_atom": 12.08, "magnetic_order": "ferromagnetic", "kind_of_order_is_decided_in_this_method": false, "net_moment_μB_per_formula_unit": 6.92, "dimensions_of_bonding": 3, "is_polar": false, "nearest_neighbours_Å": {"N–H": 1.02, "Eu–N": 2.56, "K–N": 2.97}, "neighbours": {"K": "6 N at 2.97 to 3.17 Å", "Eu": "6 N at 2.56 to 2.70 Å [EuN₆ octahedron, angles 78 to 114°]", "N1, N2 and N3": "2 H at 1.02 to 1.03 Å (101 to 102° apart), 2 Eu at 2.56 to 2.70 Å and 2 K at 2.97 to 3.17 Å", "H1": "1 N at 1.03 Å, facing 1 N at 2.98 Å (N–H···N 151°, beyond van der Waals contact)", "H2, H3 and H4": "1 N at 1.02 to 1.03 Å", "H5": "1 N at 1.02 Å, facing 1 N at 2.74 Å (N–H···N 156°)", "H6": "1 N at 1.03 Å, facing 1 N at 3.02 Å (N–H···N 125°, beyond van der Waals contact)"}, "shortest_distances_of_other_pairs_Å": {"Eu–Eu": 3.52, "K–Eu": 3.56, "K–K": 3.71}, "lowest_mixture_of_other_formulas": [{"formula": "Eu(NH2)2", "space_group": "I4_1/amd", "share_of_atoms": 0.636, "formation_energy_eV_per_atom": -0.618, "structure_is_by_analogy": true}, {"formula": "KNH2", "space_group": "P2_1/m", "share_of_atoms": 0.364, "formation_energy_eV_per_atom": -0.421, "structure_is_from": "the Materials Project"}], "energy_above_that_mixture_meV_per_atom": -4}, "structure": {"cell": {"a": 6.927, "b": 11.609, "c": 7.013, "beta": 109.49}, "sites": [["K", "4e", 0.2387, 0.0853, 0.1037], ["Eu", "4e", 0.357, 0.7378, 0.5909], ["N", "4e", 0.1183, 0.6503, 0.7623], ["N", "4e", 0.3094, 0.5859, 0.3153], ["N", "4e", 0.3718, 0.178, 0.5461], ["H", "4e", 0.0112, 0.1992, 0.7637], ["H", "4e", 0.0893, 0.5816, 0.8401], ["H", "4e", 0.1563, 0.5841, 0.2316], ["H", "4e", 0.2224, 0.1704, 0.5386], ["H", "4e", 0.354, 0.5059, 0.2855], ["H", "4e", 0.4163, 0.0933, 0.5548]], "relaxed_in": "r²SCAN", "before_relaxation": {"source": "a guess, made by putting other elements into another crystal's structure, and relaxing or resizing it with learned potentials", "space_group": "P2_1", "cell": {"a": 6.889, "b": 12.158, "c": 6.977, "beta": 107.68}, "sites": [["K", "2a", 0.2339, 0, 0.373], ["K", "2a", 0.2433, 0.3191, 0.8693], ["Eu", "2a", 0.3184, 0.6527, 0.8419], ["Eu", "2a", 0.3185, 0.6724, 0.3413], ["N", "2a", 0.0636, 0.586, 0.0185], ["N", "2a", 0.0667, 0.7409, 0.5202], ["N", "2a", 0.2915, 0.5013, 0.5841], ["N", "2a", 0.2941, 0.8239, 0.0847], ["N", "2a", 0.4218, 0.0822, 0.8051], ["N", "2a", 0.4225, 0.2428, 0.3045], ["H", "2a", 0.0288, 0.5116, 0.0716], ["H", "2a", 0.0338, 0.814, 0.577], ["H", "2a", 0.0709, 0.2006, 0.5186], ["H", "2a", 0.0742, 0.1269, 0.0206], ["H", "2a", 0.1534, 0.8339, 0.9805], ["H", "2a", 0.1539, 0.4895, 0.4755], ["H", "2a", 0.2748, 0.087, 0.8093], ["H", "2a", 0.2752, 0.2338, 0.3056], ["H", "2a", 0.3621, 0.8967, 0.0688], ["H", "2a", 0.3635, 0.4292, 0.5723], ["H", "2a", 0.4408, 0.3263, 0.3231], ["H", "2a", 0.4468, 0.999, 0.8216]]}}, "notes_on_the_results": {"notes": ["DFT reaches this structure both by itself and after a learned potential has taken the relaxation's first steps. No distortion of lower symmetry was looked for, except any that an order of spins or orbitals brings, so the crystal may be unstable against one.", "The crystal's relaxation began in space group P2_1 with 44 atoms in the primitive cell, and ended within 0.03 Å of the higher symmetry of space group P2_1/c.", "Through its 6 N, Eu shares faces with 2 Eu. That count leaves out K.", "The formation energy is relative to bcc K, distorted bcc Eu (antiferromagnetic in r²SCAN), N₂ molecules and H₂ molecules.", "No other structure of this formula was found to lie lower.", "The magnetic order is undecided, since the lowest states are too close to rank with confidence.", "It has no gap, as the valence and conduction bands overlap, by at least 0.50 eV. r²SCAN puts europium's filled 4f states too high, which often closes a gap, and then makes its magnetic order unreliable. In that functional the crystal's electrons nearly fill whole bands, so the real one may well be a semiconductor."]}, "run_times": {"relaxation_and_ground_state": ["The learned potential PET-OMat, first guess at the structure, which DFT may not use (44 atoms): 21 s on 4 vCPUs (Intel Xeon).", "r²SCAN single point, 23 runs (spin-polarised): from 16 s (44 atoms, 60 k-points, light settings) to 86 s (44 atoms, 180 k-points) on 16 vCPUs, summing to 15 min.", "r²SCAN relaxation, 4 runs (spin-polarised): from 29 s (44 atoms, 32 k-points, 6 steps) to 4.8 min (44 atoms, 90 k-points, 13 steps) on 16 vCPUs, summing to 11 min.", "r²SCAN single point with band energies (44 atoms, 180 k-points, bands at 147 k-points, spin-polarised): 3.5 min on 16 vCPUs (Intel Xeon).", "Together these used 8.0 vCPU-hours."]}}